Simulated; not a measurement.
{"formula": "Dy2Co2Al", "space_group": "Immm", "property": "magnetic moments under pressure", "method": {"name": "r²SCAN, from cells of slightly less and more volume with the shape and atoms relaxed, at 0 K", "program": "our DFT code", "known_error": "In our tests of r²SCAN on three strongly magnetic metals, the net moment's fall with pressure was within 12% of the measured one in two of them, but three times too small in YFe₂, and in 29 crystals whose d ln m/d ln V was 1 or more, another meta-GGA found no magnetic order in half, and typically differed by a factor of two in the rest; none of those tests used our PAW files with 4f in the core."}, "notes": ["The remaining notes are on the crystal's structure and ground state.", "Dy is calculated as trivalent, with its 4f electrons held in the core, so their moment and levels are left out. Its PAW file is pslibrary's, regenerated with an added f projector that was set by agreement with VASP.", "r²SCAN puts the magnetic metals Cr, Fe and Co too low in energy beside many of their compounds, so one that has been made can seem unstable, most of all where that element is among its competing phases.", "r²SCAN can give a metal moments that are too large, or that the real one lacks, and can choose the wrong order."], "caution": "The crystal's structure or ground state is in some doubt; see the notes after the results.", "structure": {"cell": {"a": 4.111, "b": 5.319, "c": 8.46}, "sites": [["Dy", "4i", 0, 0, 0.2949], ["Co", "4g", 0, 0.2868, 0], ["Al", "2b", 0, 0.5, 0.5]], "relaxed_in": "r²SCAN", "starting_structure": "a calculated one from the Materials Project"}, "values": {"log_moment_slope_with_log_volume": 3.49, "hydrostatic_bulk_modulus_GPa": 82.9}, "ground_state": {"method": "r²SCAN", "program": "our DFT code", "energy_above_hull_meV_per_atom": 6, "magnetic_order_without_4f_moments": "antiferromagnetic"}, "notes_on_the_results": {"notes": ["With 2% less and more volume (steps of 0.02 in ln V), and the shape and atoms relaxed, in the same magnetic order, the pressure changes by +1.76 and −1.56 GPa, which is a bulk modulus of 82.9 GPa. Each 1% of volume changes a by 0.13%, b by 0.26% and c by 0.61%.", "The integral of the spin density's size, which is 0.66 μB per atom, changes by −6.98% when squeezed and by +6.99% when stretched, so d ln m/d ln V is 3.49.", "The remaining notes are on the crystal's structure and ground state.", "In its magnetic order, a distortion strains the crystal by up to 0.3% and shifts atoms by up to 0.02 Å, which is averaged out in the structure that is given."]}, "run_times": {"this_property": ["Our DFT code, r²SCAN relaxation in a fixed cell, 9 runs (10 atoms, 486 k-points, spin-polarised): from 31 s (1 step) to 82 s (4 steps) on 16 vCPUs (AMD EPYC), summing to 8.3 min."]}}